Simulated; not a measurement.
{"formula": "Cu3SbS4", "space_group": "Pmn2_1", "property": "point defect", "of": {"defect": "W on Sb's site"}, "method": {"name": "HSE06 supercell at one k-point, with the atoms held where r²SCAN left them after a search in PBEsol, and corrected for its size", "program": "VASP 6.6.1, with our DFT code for the band gap and the permittivities, and pydefect 0.10.1 for the correction", "known_error": "Twenty donors' levels were 0.13 eV from measured ones on average, but the eight deeper than 0.1 eV were 0.3 off and the worst 1.2; those tests had no host whose gap r²SCAN closes."}, "notes": ["Charges from +1 to −1 were calculated, in a supercell of 64 atoms whose images lie 11.8 Å apart. There, at one mean-value k-point, away from Γ, VASP relaxed ten defect structures with PBEsol, and then, with r²SCAN, the best at each charge that the defect held. A relaxation stops, often at its first step in the second functional, once it is predicted to gain under 4 meV more in the first or 8 meV in the second, and that gain is counted. One that runs out of steps may have up to 50 meV left. The size correction (after Kumagai and Oba) uses a static permittivity of 19 to 26 by axis, from our DFT code's perturbation theory with r²SCAN. That functional gives this crystal next to no gap, so the permittivity is a rough one, from a coarse k-mesh that avoids the points of high symmetry.", "Where W has a partly filled d or f shell, its levels are less sure, since its structures and spins come from semilocal functionals, and a hybrid too can misplace such a shell.", "Each charge's spin was chosen at a k-point that splits degenerate levels, and in PBEsol unless another came close there, so a higher one may be the true one. Only the nearest neighbours are listed, so longer bonds may be left out.", "Spin–orbit coupling is left out, though it is strong in the 5d shell of W, so any level or spin that involves that shell is less sure.", "The remaining notes are on the crystal's structure and ground state.", "A real form can lie above another if it is made at high pressure or temperature. DFT can also misrank two forms, as r²SCAN puts rutile above anatase, and hcp Co above bcc.", "r²SCAN puts Cu's and Ag's filled d levels too high, so such a compound's gap is typically 0.6 to 1.1 eV too narrow, and can close."], "caution": "Some of these results are doubtful; see the notes after them.", "structure": {"cell": {"a": 7.551, "b": 6.544, "c": 6.266}, "sites": [["Cu", "2a", 0, 0.1664, 0], ["Cu", "4b", 0.2514, 0.3316, 0.499], ["Sb", "2a", 0, 0.8333, 0.5026], ["S", "2a", 0, 0.1802, 0.6356], ["S", "2a", 0, 0.8324, 0.1145], ["S", "4b", 0.2388, 0.3428, 0.1352]], "relaxed_in": "r²SCAN", "starting_structure": "a calculated one from the Materials Project"}, "values": {"host_band_gap_eV": 0.47, "stable_charges": [0, -1], "further_charges_may_be_stable": true, "transition_levels": [{"charges": "0/-1", "above_valence_band_eV": null, "below_conduction_band_eV": null}]}, "ground_state": {"method": "r²SCAN", "program": "our DFT code", "energy_above_hull_meV_per_atom": 21, "magnetic_order": "none"}, "notes_on_the_results": {"notes": ["VASP then ran HSE06 on two of the defect's structures and on the perfect cell, with the atoms held. Those are the states that were stable in r²SCAN or might become so, with any other spin that lay lowest in PBEsol but that neither of the two could hold, and the hybrid hasn't tested any other charge. The valence-band top is the perfect cell's highest level, moved by r²SCAN's step from its k-point to the true top, and the gap of 0.5 eV is HSE06's by our DFT code.", "As the Fermi level rises through the gap, the defect's charge goes from 0 to −1. (0/−1) isn't settled: at a charge of 0, not every starting structure settled in the search for a distortion that traps its hole. It isn't known whether the defect can turn positive.", "Counting from the valence-band top, the study from r²SCAN's energies, in the same gap, has (0/−1) not settled.", "At a charge of −1, it has 4 S at 2.25 Å, where Sb had 4 S at 2.43 Å.", "In HSE06 some of the charge is in a band at a charge of 0, so that state is left out.", "These further numbers aren't settled. A state at a charge of 0 isn't counted, since some of the charge is in a band. If it is counted, then by HSE06's own states, at 0 and −1, (0/−1) lies 0.72 eV inside the conduction band, and the charge is 0 throughout the gap. The energy of so spread an electron depends on the cell. At its one k-point, the perfect crystal's lowest empty level lies 0.41 eV above the conduction-band bottom, and the electron gains up to 0.11 eV by exchange with itself.", "In r²SCAN the crystal's bands meet or nearly do, so its step to the valence-band top is rough.", "The remaining notes are on the crystal's structure and ground state.", "Another structure of this formula, a measured one (COD 9011133) in space group I-42m, lies 7 meV per atom below the crystal."]}, "run_times": {"this_property": ["Our DFT code, r²SCAN single point (16 atoms, 36 k-points): 13 s on 4 vCPUs (AMD EPYC).", "Our DFT code, HSE06 single point with band energies, 2 runs (16 atoms, 54 k-points, bands at 4 k-points): 3.1 to 3.6 min each on 16 vCPUs (AMD EPYC).", "Our DFT code, HSE06 single point (16 atoms, 54 k-points): 1.7 min on 16 vCPUs (AMD EPYC).", "Our DFT code, r²SCAN single point with band energies (16 atoms, 64 k-points, bands at 4 k-points): 17 s on 4 vCPUs (AMD EPYC).", "Our DFT code, r²SCAN DFPT permittivity and Born charges with their ground state (16 atoms, 36 k-points): 4.6 min on 16 vCPUs (AMD EPYC).", "Our DFT code, r²SCAN DFPT Γ-point phonons with their ground state (16 atoms, 36 k-points): 47 min on 16 vCPUs (AMD EPYC).", "pydefect, finite-size charge corrections, 10 runs: 2 to 3 s each on 4 vCPUs (AMD EPYC), summing to 26 s.", "Its runs, timed or not, include those on the perfect crystal, and the semilocal search for the defect's structures."]}}